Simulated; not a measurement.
{"material": "amorphous SiO₂/largely crystalline HfO₂ with an oxide layer of 75% Ga and 25% La", "family": "dipole layers between amorphous silica and largely crystalline hafnia", "design": {"dopant": "Ga", "codopant": "La", "share": 25}, "added_cations_1e14_per_cm2": {"Ga": 5.44, "La": 1.81}, "method": "Learned potentials made this structure. NEP89 quenched the two films, and PET-MAD relaxed them, and then, with every mass set to 25 u, melted the middle of the stack at 5000 K, held it at 3200 K for 4.5 ps, cooled it to 1400 K in 9 ps and then to 100 K, and relaxed it. r²SCAN at 500 eV (PAW, Γ point, dipole correction) then relaxed it for up to 12 steps, towards 0.12 eV/Å. Atoms tagged 0 stayed where the potentials put them, and those tagged 2 moved as one body. The undoped stacks' and crystalline oxides' values were calculated beforehand in the DFT code, with the same PAW files. A threshold shift is the vacuum step of a blank, which is the same stack with a layer of HfO₂, less this stack's.", "check_against_measurements": "This method missed its check: for six elements, differences between mean shifts were 0.32 V off, where 0.25 was allowed and predicting no change gives 0.44. That supports a large change's direction, and not its size. The other quantities are unchecked. No measured shift was compared for Ga.", "limits": "There is no silicon channel, gate metal or fixed charge, and the layer was put at the interface by hand. The potentials have no explicit long-range electrostatics. PET-MAD's energies favour large dipoles more than r²SCAN's do, so it probably exaggerates differences between layers. The slab's free faces can set its gap. The melt's height is fixed by an assumed volume for each oxide, which the added thickness mostly repeats.", "note": "This is one small glass. Its step scatters from glass to glass by 0.6 to 1.2 V, depending on the layer, so only the mean of many is a prediction. A state's shares are as the DFT code divides it among the atoms, and another division would give other shares.", "zero_of_the_shifts": "The blank only adds HfO₂ to HfO₂, which should shift nothing, yet its vacuum step lies 0.26 ± 0.05 V from that of the stack with no layer, for an unknown cause. So the zero of these shifts is unsure by about that much, and those from the blank were mostly more negative than the measured ones. This layer's mean shift is negative from the blank and positive from the stack with no layer, so the calculation doesn't show which way it moves a threshold.", "threshold_shift_of_all_cells_V": {"mean": -0.151, "standard_error": 0.07, "cells": 128, "mean_from_the_stack_with_no_layer": 0.114}, "r2SCAN": {"vacuum_step_hafnia_less_silica_eV": -0.954, "slab_gap_eV": 3.763, "highest_filled_state_shares": {"Si": 0.0, "O": 0.93, "Hf": 0.05, "Ga": 0.01, "La": 0.02}, "lowest_empty_state_shares": {"Si": 0.02, "O": 0.54, "Hf": 0.16, "Ga": 0.26, "La": 0.02}, "threshold_shift_V": -0.651, "largest_force_left_eV_per_angstrom": 0.258, "dopants": {"Ga": {"effective_coordination_number": 4.29, "oxygen_bond_angstrom": 1.878, "share_of_its_oxygens_on_Si": 0.3, "share_of_its_oxygens_on_Hf": 0.55}, "La": {"effective_coordination_number": 4.25, "oxygen_bond_angstrom": 2.328, "share_of_its_oxygens_on_Si": 0.22, "share_of_its_oxygens_on_Hf": 0.56}}, "Si_O_Si_bridges": 44, "oxygens_on_one_Si": 8, "O_O_bonds": 0}, "structure_from_the_learned_potentials": {"cell_angstrom": [10.5, 10.5, 29.0], "elements": "Si Si O O Si O O Si O Si Si Si O O O O Si Si O O O O Si O O O O O Si O Si O O O O O Si O Si O Si O O O O O O O O O Si O Si Si Si Si O Si O O O O O Si Si O O O O O O Si O Hf O Hf O O O O O O O O O Hf O Hf Hf O O O O O O Hf Hf O Hf Hf O O O O O O Hf Hf O Hf Hf Hf O O Hf O Hf O O Hf O Hf O O Hf Hf O Hf O O O O O O Hf O O O O Hf O Hf O O O O Ga Ga La Ga Ga O O O O Ga La O O O O Ga O O", "tags": "01100001000110100010110101011010010101101011100000010111000111101101010122212111112121121221121211112112222111212221222222221211222111221122111111111111111111111111", "positions_angstrom": [[4.136, 7.156, 6.529], [7.144, 0.411, 11.513], [7.518, 1.854, 10.849], [8.192, 3.64, 8.847], [0.783, 10.255, 6.181], [3.46, 0.611, 9.213], [5.888, 6.121, 8.747], [3.659, 4.977, 12.85], [10.328, 5.417, 8.125], [1.398, 2.364, 6.674], [1.23, 7.497, 6.1], [5.295, 7.246, 12.331], [7.929, 9.71, 10.738], [1.045, 3.868, 6.25], [2.295, 2.995, 10.358], [9.166, 0.664, 9.046], [3.33, 0.616, 7.605], [4.938, 7.411, 9.144], [4.048, 6.525, 13.1], [4.761, 0.127, 7.066], [6.343, 2.475, 15.061], [6.584, 6.249, 12.615], [5.347, 4.935, 7.725], [3.149, 0.816, 11.705], [4.253, 4.158, 8.634], [5.571, 8.63, 13.1], [7.31, 9.97, 7.282], [0.771, 6.485, 10.429], [8.799, 8.402, 10.467], [4.71, 5.647, 6.409], [8.319, 3.166, 10.383], [0.608, 2.029, 8.055], [0.932, 1.259, 5.545], [0.884, 0.829, 10.519], [3.703, 7.352, 8.087], [3.725, 4.858, 11.217], [5.804, 9.42, 7.35], [4.808, 2.495, 10.489], [7.926, 5.922, 11.776], [8.168, 1.87, 6.9], [10.42, 1.6, 9.462], [9.794, 10.191, 6.777], [7.406, 0.481, 13.099], [5.591, 0.117, 11.054], [1.216, 7.26, 13.093], [0.265, 6.257, 5.656], [1.03, 7.616, 7.729], [5.348, 8.243, 6.282], [2.071, 10.156, 7.199], [5.714, 8.797, 8.854], [7.937, 3.423, 7.273], [9.915, 2.829, 10.413], [8.584, 0.428, 7.524], [1.836, 1.827, 11.409], [3.776, 3.686, 10.118], [0.162, 7.019, 11.897], [6.418, 3.913, 7.097], [10.377, 4.962, 6.563], [2.784, 7.264, 5.672], [4.8, 7.423, 10.768], [9.995, 8.475, 11.601], [7.839, 4.394, 11.29], [4.732, 3.987, 16.032], [0.256, 6.779, 8.894], [4.332, 0.947, 10.559], [7.86, 7.089, 10.665], [2.973, 2.084, 6.976], [9.566, 7.95, 9.105], [0.846, 8.879, 5.329], [10.184, 6.166, 15.407], [8.918, 4.305, 6.318], [4.887, 3.038, 14.685], [3.544, 0.179, 23.606], [10.164, 7.176, 22.143], [6.03, 1.927, 21.843], [8.419, 5.344, 19.541], [6.027, 5.426, 21.85], [4.69, 7.121, 19.948], [1.419, 0.808, 15.236], [9.924, 3.718, 19.991], [4.408, 5.652, 17.905], [7.446, 1.477, 17.325], [0.778, 8.925, 21.851], [9.885, 7.094, 20.052], [0.776, 5.427, 21.856], [0.672, 7.134, 18.466], [3.469, 9.171, 15.02], [2.251, 1.928, 23.235], [6.009, 0.092, 18.081], [8.792, 3.676, 23.611], [8.753, 1.932, 21.647], [7.466, 3.555, 19.081], [10.091, 2.064, 17.986], [3.506, 1.934, 21.651], [7.369, 0.245, 19.595], [10.163, 3.677, 22.14], [3.66, 1.932, 19.518], [4.512, 8.963, 17.975], [0.642, 3.727, 18.21], [6.618, 3.377, 17.141], [6.028, 8.926, 21.848], [7.361, 7.036, 19.71], [3.71, 1.972, 14.523], [3.504, 8.925, 21.654], [3.542, 3.676, 23.609], [8.75, 5.426, 21.655], [2.25, 5.425, 23.24], [3.197, 9.089, 19.498], [6.166, 10.175, 15.821], [8.513, 8.887, 19.516], [2.249, 8.925, 23.238], [8.691, 1.809, 19.459], [8.792, 0.179, 23.601], [8.791, 7.176, 23.613], [7.499, 8.925, 23.236], [9.826, 8.596, 18.011], [10.167, 0.177, 22.134], [6.351, 3.675, 23.661], [3.501, 5.426, 21.653], [7.5, 1.928, 23.232], [3.541, 7.176, 23.608], [4.916, 0.177, 22.137], [6.353, 0.178, 23.661], [1.101, 3.675, 23.667], [3.366, 5.453, 19.605], [7.498, 5.425, 23.238], [8.302, 3.718, 16.114], [7.621, 0.807, 15.096], [1.104, 0.178, 23.661], [1.101, 7.179, 23.671], [6.35, 7.177, 23.663], [2.113, 7.304, 19.862], [4.728, 0.114, 19.98], [9.842, 0.12, 19.96], [4.913, 3.676, 22.136], [8.753, 8.923, 21.653], [4.583, 3.775, 20.066], [1.88, 5.474, 18.089], [0.779, 1.928, 21.848], [4.913, 7.174, 22.137], [4.97, 1.919, 17.979], [5.907, 7.17, 18.155], [9.843, 5.42, 18.024], [2.332, 0.357, 19.076], [9.286, 0.048, 15.57], [1.761, 3.599, 16.266], [8.854, 5.4, 16.338], [3.199, 4.914, 16.597], [2.002, 10.005, 13.604], [5.346, 8.83, 14.889], [3.404, 7.984, 16.447], [7.1, 8.829, 18.006], [9.443, 6.043, 12.413], [5.239, 7.431, 16.104], [1.995, 8.493, 17.582], [1.251, 6.024, 14.511], [0.434, 0.023, 17.208], [2.199, 3.339, 19.317], [1.306, 2.065, 12.898], [4.833, 3.999, 13.381], [2.252, 4.621, 13.642], [1.957, 2.519, 14.699], [7.268, 5.67, 17.475], [2.625, 6.424, 15.688]]}, "structure_after_r2SCAN": {"cell_angstrom": [10.5, 10.5, 29.0], "elements": "Si Si O O Si O O Si O Si Si Si O O O O Si Si O O O O Si O O O O O Si O Si O O O O O Si O Si O Si O O O O O O O O O Si O Si Si Si Si O Si O O O O O Si Si O O O O O O Si O Hf O Hf O O O O O O O O O Hf O Hf Hf O O O O O O Hf Hf O Hf Hf O O O O O O Hf Hf O Hf Hf Hf O O Hf O Hf O O Hf O Hf O O Hf Hf O Hf O O O O O O Hf O O O O Hf O Hf O O O O Ga Ga La Ga Ga O O O O Ga La O O O O Ga O O", "tags": "01100001000110100010110101011010010101101011100000010111000111101101010122212111112121121221121211112112222111212221222222221211222111221122111111111111111111111111", "positions_angstrom": [[4.136, 7.156, 6.529], [7.177, 0.346, 11.48], [7.522, 1.791, 10.813], [8.192, 3.64, 8.847], [0.783, 10.255, 6.181], [3.46, 0.611, 9.213], [5.888, 6.121, 8.747], [3.641, 4.818, 12.803], [10.328, 5.417, 8.125], [1.398, 2.364, 6.674], [1.23, 7.497, 6.1], [5.244, 7.115, 12.284], [7.898, 9.655, 10.634], [1.045, 3.868, 6.25], [2.36, 2.959, 10.426], [9.166, 0.664, 9.046], [3.33, 0.616, 7.605], [4.938, 7.411, 9.144], [4.021, 6.381, 13.078], [4.761, 0.127, 7.066], [6.159, 2.017, 15.023], [6.563, 6.19, 12.58], [5.347, 4.935, 7.725], [3.174, 0.761, 11.67], [4.253, 4.158, 8.634], [5.39, 8.536, 13.031], [7.31, 9.97, 7.282], [0.818, 6.503, 10.402], [8.756, 8.339, 10.428], [4.71, 5.647, 6.409], [8.311, 3.114, 10.37], [0.608, 2.029, 8.055], [0.932, 1.259, 5.545], [0.928, 0.78, 10.417], [3.703, 7.352, 8.087], [3.992, 4.759, 11.208], [5.804, 9.42, 7.35], [4.886, 2.422, 10.405], [7.892, 5.855, 11.711], [8.168, 1.87, 6.9], [10.426, 1.584, 9.453], [9.794, 10.191, 6.777], [7.532, 0.358, 13.037], [5.599, 0.063, 11.08], [1.152, 7.13, 13.079], [0.265, 6.257, 5.656], [1.03, 7.616, 7.729], [5.348, 8.243, 6.282], [2.071, 10.156, 7.199], [5.714, 8.797, 8.854], [7.937, 3.423, 7.273], [9.911, 2.801, 10.409], [8.584, 0.428, 7.524], [1.834, 1.725, 11.395], [3.838, 3.614, 10.105], [0.126, 6.966, 11.85], [6.418, 3.913, 7.097], [10.377, 4.962, 6.563], [2.784, 7.264, 5.672], [4.712, 7.392, 10.75], [9.931, 8.401, 11.571], [7.767, 4.321, 11.271], [4.449, 3.282, 16.131], [0.256, 6.779, 8.894], [4.365, 0.906, 10.543], [7.799, 7.036, 10.615], [2.973, 2.084, 6.976], [9.535, 7.898, 9.074], [0.846, 8.879, 5.329], [9.993, 5.412, 15.02], [8.918, 4.305, 6.318], [4.713, 2.586, 14.653], [3.634, -0.583, 23.297], [10.254, 6.414, 21.833], [6.12, 1.165, 21.533], [8.514, 4.568, 19.277], [6.118, 4.664, 21.54], [4.847, 6.34, 19.667], [1.5, -0.041, 14.791], [9.999, 2.963, 19.685], [4.186, 5.463, 17.454], [7.526, 0.854, 17.298], [0.869, 8.163, 21.541], [9.989, 6.331, 19.75], [0.866, 4.665, 21.546], [0.768, 6.375, 18.19], [3.643, 8.597, 15.137], [2.341, 1.165, 22.925], [6.116, -0.643, 17.867], [8.883, 2.913, 23.302], [8.843, 1.17, 21.337], [7.505, 2.836, 18.942], [10.178, 1.209, 17.711], [3.596, 1.172, 21.341], [7.464, -0.564, 19.388], [10.254, 2.915, 21.83], [3.691, 1.166, 19.227], [4.677, 8.218, 17.734], [0.629, 2.902, 17.917], [6.509, 2.653, 17.084], [6.119, 8.164, 21.538], [7.487, 6.266, 19.322], [3.628, 1.477, 14.276], [3.595, 8.163, 21.344], [3.632, 2.914, 23.299], [8.841, 4.664, 21.345], [2.34, 4.663, 22.93], [3.295, 8.327, 19.206], [6.353, 9.799, 15.696], [8.642, 8.138, 19.206], [2.34, 8.163, 22.928], [8.75, 1.016, 19.152], [8.883, -0.583, 23.292], [8.881, 6.414, 23.303], [7.589, 8.163, 22.926], [9.951, 7.829, 17.693], [10.257, -0.585, 21.824], [6.441, 2.913, 23.351], [3.591, 4.664, 21.343], [7.591, 1.165, 22.922], [3.631, 6.414, 23.298], [5.007, -0.585, 21.827], [6.444, -0.584, 23.351], [1.191, 2.913, 23.357], [3.495, 4.813, 19.301], [7.589, 4.663, 22.928], [8.372, 2.713, 15.859], [7.847, 0.605, 15.051], [1.194, -0.584, 23.351], [1.191, 6.416, 23.361], [6.441, 6.415, 23.354], [2.209, 6.52, 19.621], [4.805, -0.638, 19.695], [9.938, -0.655, 19.657], [5.003, 2.914, 21.826], [8.843, 8.161, 21.343], [4.635, 3.093, 19.665], [1.891, 4.644, 17.907], [0.869, 1.166, 21.538], [5.004, 6.412, 21.827], [5.058, 1.181, 17.743], [6.062, 6.466, 17.792], [9.844, 4.65, 17.672], [2.426, -0.427, 18.774], [9.333, -0.46, 15.444], [1.552, 2.927, 15.931], [8.854, 4.451, 16.008], [2.944, 4.29, 16.338], [2.656, 9.312, 13.341], [5.529, 8.436, 14.874], [3.608, 7.128, 16.285], [7.238, 8.113, 17.687], [9.423, 5.951, 12.291], [5.521, 6.831, 15.75], [2.132, 7.72, 17.403], [1.082, 5.59, 14.218], [0.614, -0.783, 16.857], [2.202, 2.416, 18.923], [1.138, 1.951, 12.798], [4.659, 3.8, 13.555], [2.116, 4.478, 13.173], [1.801, 1.758, 14.507], [7.19, 4.752, 17.101], [2.443, 5.832, 15.474]]}, "run_times": ["melt and quench of 2 cells with the learned potential PET-MAD, 64 runs (164 atoms): 2,254 to 5,695 s each on 4 vCPUs (AMD EPYC, Intel Xeon).", "r²SCAN relaxation, 128 runs (164 atoms): 129 to 1,368 s each on 16 vCPUs (AMD EPYC, Intel Xeon).", "HSE06 single point, 4 runs (164 atoms): 398 to 776 s each on 16 vCPUs (AMD EPYC)."]}